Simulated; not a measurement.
{"formula": "CoRuAsO6", "space_group": "P-31c", "property": "refractive index and optical absorption", "method": {"name": "r²SCAN+U by independent particles, moved to HSE06's gap, without excitons, local fields, phonons or spin–orbit coupling", "program": "dft", "known_error": "We have no test on magnets, and in our tests on 54 other crystals with direct gaps over 1.2 eV, it missed the refractive index measured below the gap by 3% on average."}, "notes": ["The onsets share the error of HSE06's gap. In our tests on 44 magnetic insulators of 3d metals, HSE06 missed the measured gap, mostly an edge of absorption, by 0.7 eV on average, and was usually too wide.", "The remaining notes are on the crystal's structure and ground state.", "r²SCAN+U can choose the wrong magnetic order, or give one to a crystal that really has none."], "caution": "Some of these results are doubtful; see the notes after them.", "structure": {"cell": {"a": 4.949, "c": 8.8}, "sites": [["Co", "2b", 0, 0, 0], ["Ru", "2c", "1/3", "2/3", 0.25], ["As", "2d", "2/3", "1/3", 0.25], ["O", "12i", 0.0163, 0.3642, 0.6349]], "relaxed_in": "r²SCAN+U (U = 2.3 eV on Co)", "starting_structure": "a calculated one from the Alexandria database"}, "values": {"refractive_index_at_long_wavelengths": 2.57, "electronic_permittivity": 6.62, "refractive_index_at_589_nm": 3.16, "refractive_index_at_589_nm_by_polarisation": {"across c": 3.34, "along c": 2.76}, "birefringence_at_long_wavelengths": 0.36, "birefringence_at_589_nm": 0.731, "abbe_number": null, "onset_of_direct_absorption_at_1_per_μm_eV": 1.99, "onset_above_band_gap_eV": 0.11, "onset_of_direct_absorption_at_10_per_μm_eV": 2.31, "direct_absorption_at_589_nm_per_μm": 4.6, "efficiency_of_an_ideal_solar_cell_0.5_μm_thick_by_direct_absorption_percent": 21.8}, "ground_state": {"method": "r²SCAN+U", "program": "dft", "energy_above_hull_meV_per_atom": 32, "magnetic_order": "antiferromagnetic", "kind_of_order_is_decided_in_this_method": false}, "notes_on_the_results": {"notes": ["Every transition is moved up by 0.98 eV, which makes the least direct gap 1.94 eV, as in HSE06. The band gap in HSE06 is 1.88 eV, and without phonons nothing is absorbed between the two.", "The transition across r²SCAN+U's least direct gap is forbidden or nearly so: its Kane energy 2|p|²/m is under 0.01 eV. No transition at that point up to 3.0 eV higher has a mean Kane energy of 1 eV.", "The polarisations' onsets lie close together: their spread, from where one reaches 1 per μm to where all do, is 0.08 eV.", "Up to 9 eV, the mean ε₂, smoothed by 0.1 eV, has peaks of 7.0 at 2.8 eV and 6.8 at 7.6 eV.", "Light of 589 nm lies above the direct gap, so the index there is the real part of a complex one, which we haven't tested and which can change fast with the wavelength. The mean index rises by 0.2975 from 656 to 486 nm, for an Abbe number of 7.3, which doesn't count, since the crystal absorbs at or near those wavelengths.", "Sunlight (AM1.5G) offers 17.4 mA/cm² above the band gap of 1.88 eV, of which a film 500 nm thick on a mirror, with no reflection at its front, absorbs 15.0 by direct transitions. With only the radiative loss of a perfect absorber with that gap, a film's efficiency would be 21.8%. That is as uncertain as the absorption near the edge.", "The shift exceeds the gap that it corrects, so the strength of the absorption near the edge is uncertain. Where that absorption is strong, the index is uncertain too, even at long wavelengths. In a magnet one shift for all transitions is crude, and those within an ion's own shell, which colour many such crystals, are missing. Its magnetic order, with its orbitals, has less symmetry than the given structure, and so adds to any difference between polarisations. Domains, or warmth, would average that part out.", "The order of its spins splits polarisations that the given structure makes alike, so the spread of the onsets is unsure, and the birefringence may owe something to that order.", "HSE06 can hold up moments and open a false gap in a compound of a 4d or 5d metal that is really a metal, as many ruthenates and molybdates are.", "The remaining notes are on the crystal's structure and ground state.", "The magnetic order is undecided, since the states that were compared may fill their orbitals differently.", "In its magnetic order, a distortion strains the crystal by up to 0.2%, which is averaged out in the structure that is given.", "The crystal has moments on Ru, which has no U, and in our tests on such compounds the gap in r²SCAN+U was typically a third of HSE06's.", "The ground state leaves out spin–orbit coupling, which is strong on Ru, and can change or remove the moments, and with them the order and any gap."]}, "run_times": {"this_property": ["HSE06 single point with band energies (36 atoms, 24 k-points, bands at 5 k-points, spin-polarised): 3.4 min on 16 vCPUs (AMD EPYC).", "r²SCAN+U single point with independent-particle optics (36 atoms, 108 k-points, 298 bands, k·p interpolation between the k-points, spin-polarised): 3.4 min on 16 vCPUs (AMD EPYC).", "r²SCAN+U single point with independent-particle optics (36 atoms, 108 k-points, 1 k-point for the optics, 84 empty bands, spin-polarised): 2.8 min on 16 vCPUs (AMD EPYC).", "Together these used 2.5 vCPU-hours."]}}